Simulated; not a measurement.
{"formula": "Ba2MgRuO6", "space_group": "Fm-3m", "property": "magnetic ground state among collinear orders", "method": {"name": "r²SCAN", "program": "dft", "known_error": "On oxides and halides that come out as metals without a U in our tests, it told rightly whether a magnet has a net moment or is an antiferromagnet in 25 of 44, and gave moments to 32 of 38 that have no magnetic order. Its competing phases and elements may have used one too. Put on one zero, their energies agreed within 0.13 meV per atom in nine of ten, but about one magnetic run in fifty ended in another state."}, "notes": ["The moments are spins alone, and a site's is that within a sphere whose radius is about 0.4 of its atom's shortest bond. That holds only a third to three quarters of a 4d or 5d ion's spin.", "The polarisation is averaged over about 0.1 eV.", "Without a U, r²SCAN can turn an insulating oxide or halide with moments into a metal.", "r²SCAN can give a metal moments that are too large, or that the real one lacks, and can choose the wrong order."], "caution": "Some of these results are doubtful; see the notes after them.", "values": {"magnetic_order": "ferromagnetic", "kind_of_order_is_decided_in_this_method": true, "net_moment_μB_per_formula_unit": 2.0, "magnetisation_T": 0.18, "site_moments_μB": {"Ru": 1.06, "O": 0.08}, "spin_polarisation_at_fermi_level_percent": 100, "whole_band_gap_of_the_insulating_spin_eV": 1.08, "list_of_orders": [{"order": "parallel spins", "energy_meV_per_magnetic_atom": 0}, {"order": "spins opposed in half of the Ru–Ru pairs at 5.70 Å", "energy_meV_per_magnetic_atom": 13.1}, {"order": "spins opposed in 1/3 of the Ru–Ru pairs at 5.70 Å", "energy_meV_per_magnetic_atom": 16.8}, {"order": "spins opposed in 2/3 of the Ru–Ru pairs at 5.70 Å", "energy_meV_per_magnetic_atom": 21}]}, "structure": {"cell": {"a": 8.055}, "sites": [["Ba", "8c", 0.25, 0.25, 0.25], ["Mg", "4a", 0, 0, 0], ["Ru", "4b", 0.5, 0.5, 0.5], ["O", "24e", 0.2607, 0, 0]], "relaxed_in": "r²SCAN", "starting_structure": "a calculated one from the Alexandria database"}, "ground_state": {"method": "r²SCAN", "program": "dft", "energy_above_hull_meV_per_atom": 0}, "notes_on_the_results": {"notes": ["By their coarse meshes of k-points, the list's energies can be several meV off.", "This is the lowest state found from nine collinear starts. The list's distances and energies, per Ru, are from rougher runs with fewer k-points, on the structure relaxed from parallel spins. With the two compared states relaxed and with the full k-points, the best other state lies 12.2 meV per Ru higher. The list leaves out the state without moments, which lies at +346.", "The Ru ions lie on a symmetry axis and, by a rough count from the net moment, may have their d level partly filled. Uniform strains that split it led to no clearly lower state, but no run started from a Jahn–Teller distortion that alternates from ion to ion. So r²SCAN could have missed a gap that needs such a distortion, or an order of the orbitals or charges.", "It is a half-metal, with its gap in the minority spin.", "The ground state leaves out spin–orbit coupling, which is strong on Ru, and can change or remove the moments, and with them the order and any gap."]}}